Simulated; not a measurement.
{"material": "amorphous SiO₂/largely crystalline HfO₂ with an oxide layer of 50% Mg and 50% W", "family": "dipole layers between amorphous silica and largely crystalline hafnia", "design": {"dopant": "Mg", "codopant": "W", "share": 50}, "added_cations_1e14_per_cm2": {"Mg": 3.63, "W": 3.63}, "method": "Learned potentials made this structure. NEP89 quenched the two films, and PET-MAD relaxed them, and then, with every mass set to 25 u, melted the middle of the stack at 5000 K, held it at 3200 K for 4.5 ps, cooled it to 1400 K in 9 ps and then to 100 K, and relaxed it. r²SCAN at 500 eV (PAW, Γ point, dipole correction) then relaxed it for up to 12 steps, towards 0.12 eV/Å. Atoms tagged 0 stayed where the potentials put them, and those tagged 2 moved as one body. The undoped stacks' and crystalline oxides' values were calculated beforehand in the DFT code, with the same PAW files. A threshold shift is the vacuum step of a blank, which is the same stack with a layer of HfO₂, less this stack's.", "check_against_measurements": "This method missed its check: for six elements, differences between mean shifts were 0.32 V off, where 0.25 was allowed and predicting no change gives 0.44. That supports a large change's direction, and not its size. The other quantities are unchecked. No measured shift was compared for W.", "limits": "There is no silicon channel, gate metal or fixed charge, and the layer was put at the interface by hand. The potentials have no explicit long-range electrostatics. PET-MAD's energies favour large dipoles more than r²SCAN's do, so it probably exaggerates differences between layers. The slab's free faces can set its gap. The melt's height is fixed by an assumed volume for each oxide, which the added thickness mostly repeats.", "note": "This is one small glass. Its step scatters from glass to glass by 0.6 to 1.2 V, depending on the layer, so only the mean of many is a prediction. A state's shares are as the DFT code divides it among the atoms, and another division would give other shares.", "zero_of_the_shifts": "The blank only adds HfO₂ to HfO₂, which should shift nothing, yet its vacuum step lies 0.26 ± 0.05 V from that of the stack with no layer, for an unknown cause. So the zero of these shifts is unsure by about that much, and those from the blank were mostly more negative than the measured ones. This layer's mean shift is negative from the blank and positive from the stack with no layer, so the calculation doesn't show which way it moves a threshold.", "threshold_shift_of_all_cells_V": {"mean": -0.218, "standard_error": 0.084, "cells": 128, "mean_from_the_stack_with_no_layer": 0.047}, "r2SCAN": {"vacuum_step_hafnia_less_silica_eV": -0.777, "slab_gap_eV": 3.411, "highest_filled_state_shares": {"O": 0.95, "Si": 0.01, "Hf": 0.03, "W": 0.0, "Mg": 0.01}, "lowest_empty_state_shares": {"O": 0.4, "Si": 0.0, "Hf": 0.06, "W": 0.54, "Mg": 0.0}, "threshold_shift_V": -0.918, "largest_force_left_eV_per_angstrom": 0.376, "dopants": {"Mg": {"effective_coordination_number": 4.28, "oxygen_bond_angstrom": 2.021, "share_of_its_oxygens_on_Si": 0.57, "share_of_its_oxygens_on_Hf": 0.36}, "W": {"effective_coordination_number": 4.15, "oxygen_bond_angstrom": 1.822, "share_of_its_oxygens_on_Si": 0.11, "share_of_its_oxygens_on_Hf": 0.56}}, "Si_O_Si_bridges": 43, "oxygens_on_one_Si": 10, "O_O_bonds": 0}, "structure_from_the_learned_potentials": {"cell_angstrom": [10.5, 10.5, 29.0], "elements": "O O O O O Si Si O O O O O O O Si O O Si O O O Si Si Si Si O O Si O O O Si O Si O O O O O O O Si O O O Si O Si O O Si Si O O Si O Si O O Si Si O O O Si O Si O O Si O Si O O O O Hf Hf O Hf Hf O O O O O O O O Hf O O Hf Hf O Hf O Hf Hf O O O Hf O Hf Hf O Hf O Hf O O O O Hf O Hf Hf O Hf O Hf O Hf O O O O O O O O O O O O O O O Hf Hf Hf O O W W O O O W O Mg O O O O O Mg O O O O O O Mg Mg O W", "tags": "000100001100000111100001011101001111100100100110101111101101001110011110211212212211111222212122211111211222112122121222111211122212112221212112111111111111111111111111", "positions_angstrom": [[8.595, 2.858, 5.017], [7.49, 2.323, 7.328], [4.572, 2.184, 7.612], [3.268, 6.735, 11.546], [8.938, 7.068, 8.269], [7.246, 3.088, 5.918], [4.482, 1.883, 6.023], [7.182, 4.684, 6.201], [7.215, 3.106, 10.86], [2.894, 1.271, 9.115], [0.291, 10.341, 7.682], [3.583, 8.041, 5.565], [9.866, 8.601, 5.976], [5.073, 6.066, 6.13], [10.054, 2.414, 5.62], [9.471, 4.098, 11.688], [1.13, 5.361, 12.405], [3.92, 2.582, 9.078], [10.38, 8.098, 18.244], [5.875, 2.416, 5.338], [7.478, 7.368, 6.167], [3.532, 6.531, 6.169], [8.811, 2.454, 8.25], [4.241, 7.727, 12.446], [6.568, 6.095, 6.704], [8.886, 3.821, 9.098], [2.731, 9.664, 10.503], [7.305, 10.165, 15.741], [2.935, 6.519, 7.69], [3.464, 4.153, 9.344], [10.207, 0.818, 5.282], [3.209, 9.513, 6.153], [2.965, 3.628, 17.594], [10.187, 8.977, 11.519], [0.714, 10.09, 12.133], [2.888, 0.574, 13.065], [8.996, 1.152, 9.181], [2.65, 5.409, 5.356], [6.499, 6.269, 8.325], [4.903, 2.212, 10.344], [4.184, 0.282, 5.778], [2.167, 3.931, 5.897], [1.453, 5.865, 9.794], [8.343, 9.506, 7.794], [10.048, 2.59, 7.23], [7.638, 6.882, 9.294], [6.393, 9.254, 16.759], [9.527, 10.202, 8.692], [7.887, 5.795, 10.466], [0.786, 3.398, 5.193], [1.674, 6.43, 11.33], [2.32, 9.953, 12.052], [9.9, 9.335, 9.964], [5.034, 10.011, 9.249], [10.066, 5.122, 12.818], [2.064, 4.099, 7.531], [3.412, 10.212, 9.118], [2.963, 8.706, 13.023], [1.741, 9.798, 5.558], [8.34, 4.219, 10.562], [8.673, 8.107, 7.0], [3.147, 9.31, 7.755], [0.649, 7.671, 11.445], [5.12, 8.758, 11.517], [6.029, 9.449, 10.387], [3.262, 2.797, 5.492], [2.335, 5.307, 8.602], [7.09, 8.29, 9.93], [6.78, 0.331, 10.968], [6.184, 1.926, 11.27], [8.815, 9.057, 12.351], [0.245, 10.005, 6.092], [3.927, 2.702, 23.916], [4.949, 2.673, 20.404], [8.249, 3.339, 16.202], [1.486, 2.701, 23.977], [9.122, 0.806, 19.853], [2.635, 4.45, 23.551], [9.135, 7.95, 21.962], [1.237, 9.758, 18.585], [0.046, 6.2, 22.452], [9.176, 9.705, 23.912], [2.6, 9.656, 20.04], [2.573, 6.003, 19.505], [0.423, 4.663, 18.415], [5.06, 9.874, 20.317], [1.612, 9.996, 15.832], [9.175, 2.705, 23.915], [6.734, 2.702, 23.969], [2.634, 0.95, 23.55], [6.415, 0.953, 22.151], [6.899, 1.211, 16.054], [7.881, 4.452, 23.544], [3.757, 4.28, 19.824], [1.485, 9.699, 23.975], [0.048, 2.702, 22.446], [9.138, 0.959, 21.959], [3.757, 1.035, 19.819], [6.234, 9.925, 18.655], [3.477, 4.619, 14.8], [8.842, 9.715, 16.109], [10.386, 9.652, 20.291], [2.634, 7.949, 23.552], [2.309, 8.018, 18.173], [9.008, 7.845, 19.832], [5.296, 6.203, 22.442], [6.411, 4.453, 22.152], [7.882, 7.951, 23.544], [5.0, 6.065, 20.32], [6.603, 2.68, 17.637], [3.887, 0.953, 21.965], [10.363, 6.308, 20.28], [6.735, 6.203, 23.968], [3.928, 9.705, 23.922], [6.362, 6.054, 18.736], [3.886, 7.956, 21.965], [3.662, 7.827, 19.802], [7.884, 0.953, 23.542], [1.163, 0.951, 22.161], [0.05, 9.7, 22.446], [5.255, 4.296, 18.4], [9.24, 4.631, 19.829], [0.455, 2.45, 16.275], [5.297, 2.702, 22.443], [7.6, 7.216, 15.214], [0.052, 6.445, 16.443], [10.017, 2.735, 20.172], [1.161, 4.453, 22.165], [1.487, 6.2, 23.983], [3.93, 6.203, 23.919], [7.788, 6.189, 20.225], [6.735, 9.703, 23.97], [2.378, 2.755, 19.983], [5.144, 1.118, 18.299], [9.132, 4.458, 21.96], [3.883, 4.456, 21.962], [9.176, 6.202, 23.924], [7.877, 9.543, 19.785], [1.163, 7.947, 22.163], [8.97, 7.746, 16.421], [5.296, 9.703, 22.446], [1.231, 2.569, 18.279], [10.438, 0.895, 18.375], [6.412, 7.953, 22.153], [4.1, 4.6, 16.381], [9.581, 2.794, 15.19], [6.182, 1.831, 12.864], [5.405, 3.316, 16.019], [2.42, 0.908, 18.209], [3.058, 10.118, 14.845], [9.161, 6.36, 13.074], [7.714, 7.606, 13.305], [7.953, 7.251, 18.042], [10.169, 4.17, 14.181], [2.47, 5.902, 16.823], [7.732, 4.219, 18.58], [4.031, 8.776, 15.424], [5.653, 7.662, 15.422], [5.195, 6.077, 16.626], [3.953, 1.011, 15.424], [9.069, 1.513, 14.081], [5.315, 7.167, 13.47], [6.881, 9.796, 14.232], [5.33, 7.939, 18.706], [7.845, 0.276, 12.886], [5.556, 1.839, 14.685], [7.589, 1.294, 18.728], [1.2, 6.393, 17.89]]}, "structure_after_r2SCAN": {"cell_angstrom": [10.5, 10.5, 29.0], "elements": "O O O O O Si Si O O O O O O O Si O O Si O O O Si Si Si Si O O Si O O O Si O Si O O O O O O O Si O O O Si O Si O O Si Si O O Si O Si O O Si Si O O O Si O Si O O Si O Si O O O O Hf Hf O Hf Hf O O O O O O O O Hf O O Hf Hf O Hf O Hf Hf O O O Hf O Hf Hf O Hf O Hf O O O O Hf O Hf Hf O Hf O Hf O Hf O O O O O O O O O O O O O O O Hf Hf Hf O O W W O O O W O Mg O O O O O Mg O O O O O O Mg Mg O W", "tags": "000100001100000111100001011101001111100100100110101111101101001110011110211212212211111222212122211111211222112122121222111211122212112221212112111111111111111111111111", "positions_angstrom": [[8.595, 2.858, 5.017], [7.49, 2.323, 7.328], [4.572, 2.184, 7.612], [3.239, 6.675, 11.251], [8.938, 7.068, 8.269], [7.246, 3.088, 5.918], [4.482, 1.883, 6.023], [7.182, 4.684, 6.201], [7.283, 3.087, 11.032], [2.909, 1.292, 9.139], [0.291, 10.341, 7.682], [3.583, 8.041, 5.565], [9.866, 8.601, 5.976], [5.073, 6.066, 6.13], [10.054, 2.414, 5.62], [9.442, 4.37, 11.773], [1.241, 5.321, 12.452], [3.947, 2.595, 9.082], [10.428, 7.434, 17.824], [5.875, 2.416, 5.338], [7.478, 7.368, 6.167], [3.532, 6.531, 6.169], [8.811, 2.454, 8.25], [4.225, 7.57, 12.228], [6.568, 6.095, 6.704], [8.854, 3.788, 9.169], [2.702, 9.674, 10.49], [7.298, 9.525, 15.478], [2.935, 6.519, 7.69], [3.488, 4.166, 9.337], [10.207, 0.818, 5.282], [3.209, 9.513, 6.153], [2.993, 2.98, 17.471], [10.183, 8.842, 11.449], [0.689, 9.906, 12.159], [2.848, 0.325, 13.191], [9.004, 1.15, 9.177], [2.65, 5.409, 5.356], [6.499, 6.269, 8.325], [4.991, 2.232, 10.3], [4.184, 0.282, 5.778], [2.167, 3.931, 5.897], [1.334, 5.719, 9.749], [8.343, 9.506, 7.794], [10.048, 2.59, 7.23], [7.635, 6.879, 9.286], [6.272, 8.686, 16.427], [9.527, 10.202, 8.692], [7.83, 5.815, 10.492], [0.786, 3.398, 5.193], [1.645, 6.315, 11.251], [2.295, 9.84, 12.052], [9.956, 9.323, 9.927], [5.015, 10.022, 9.215], [10.22, 5.094, 13.017], [2.064, 4.099, 7.531], [3.398, 10.226, 9.112], [2.924, 8.482, 12.888], [1.741, 9.798, 5.558], [8.334, 4.248, 10.633], [8.673, 8.107, 7.0], [3.147, 9.31, 7.755], [0.57, 7.504, 11.347], [5.085, 8.727, 11.439], [6.017, 9.431, 10.327], [3.262, 2.797, 5.492], [2.335, 5.307, 8.602], [7.075, 8.287, 9.87], [6.831, 0.282, 10.854], [6.233, 1.862, 11.257], [8.779, 8.802, 12.192], [0.245, 10.005, 6.092], [3.96, 2.009, 23.603], [5.019, 2.0, 20.083], [8.303, 2.803, 15.962], [1.518, 2.008, 23.663], [9.153, 0.08, 19.548], [2.667, 3.758, 23.238], [9.167, 7.257, 21.649], [1.295, 9.091, 18.186], [0.079, 5.507, 22.139], [9.208, 9.013, 23.599], [2.647, 8.98, 19.682], [2.595, 5.308, 19.23], [0.496, 3.89, 18.272], [5.092, 9.161, 20.011], [1.548, 9.386, 15.865], [9.207, 2.012, 23.601], [6.766, 2.01, 23.656], [2.666, 0.258, 23.236], [6.447, 0.26, 21.838], [6.995, 0.599, 15.794], [7.913, 3.759, 23.23], [3.794, 3.596, 19.522], [1.518, 9.006, 23.662], [0.081, 2.009, 22.133], [9.17, 0.266, 21.645], [3.778, 0.354, 19.525], [6.26, 9.251, 18.366], [3.371, 3.739, 14.592], [8.791, 8.916, 15.757], [10.416, 8.935, 19.957], [2.666, 7.256, 23.239], [2.333, 7.3, 17.892], [9.066, 7.179, 19.448], [5.329, 5.51, 22.129], [6.443, 3.76, 21.839], [7.914, 7.259, 23.231], [5.035, 5.398, 20.021], [6.613, 2.011, 17.419], [3.919, 0.26, 21.651], [10.423, 5.662, 19.905], [6.767, 5.51, 23.654], [3.96, 9.012, 23.608], [6.416, 5.405, 18.459], [3.918, 7.264, 21.652], [3.692, 7.152, 19.49], [7.916, 0.26, 23.228], [1.195, 0.259, 21.847], [0.082, 9.007, 22.132], [5.31, 3.667, 18.105], [9.286, 3.936, 19.542], [0.518, 1.905, 16.068], [5.329, 2.009, 22.13], [7.339, 6.582, 14.967], [-0.16, 5.428, 16.425], [10.073, 2.015, 19.875], [1.193, 3.76, 21.852], [1.52, 5.507, 23.669], [3.962, 5.51, 23.605], [7.846, 5.535, 19.906], [6.768, 9.01, 23.657], [2.425, 2.055, 19.791], [5.174, 0.443, 18.024], [9.164, 3.766, 21.646], [3.916, 3.764, 21.649], [9.208, 5.509, 23.61], [7.906, 8.839, 19.472], [1.195, 7.254, 21.85], [8.955, 6.908, 15.93], [5.328, 9.011, 22.133], [1.201, 1.897, 18.143], [10.445, 0.203, 18.061], [6.445, 7.261, 21.84], [4.034, 3.884, 16.153], [9.694, 2.391, 14.991], [6.16, 1.565, 12.817], [5.399, 2.647, 15.826], [2.447, 0.286, 17.954], [2.971, 9.538, 14.819], [9.518, 6.376, 13.664], [7.666, 7.453, 13.227], [7.975, 6.58, 17.673], [10.305, 3.849, 14.088], [2.36, 5.201, 16.523], [7.77, 3.493, 18.354], [3.824, 8.081, 15.262], [5.47, 7.012, 15.23], [5.04, 5.404, 16.303], [4.032, 0.246, 15.481], [9.197, 1.155, 13.824], [5.243, 6.865, 13.191], [6.884, 9.306, 13.924], [5.356, 7.254, 18.378], [7.856, 0.038, 12.775], [5.495, 1.194, 14.56], [7.609, 0.585, 18.452], [1.172, 5.698, 17.689]]}, "run_times": ["melt and quench of 2 cells with the learned potential PET-MAD, 64 runs (168 atoms): 2,163 to 6,279 s each on 4 vCPUs (AMD EPYC, Intel Xeon).", "r²SCAN relaxation, 128 runs (168 atoms): 108 to 1,215 s each on 16 vCPUs (AMD EPYC, Intel Xeon).", "HSE06 single point, 4 runs (168 atoms): 489 to 774 s each on 16 vCPUs (AMD EPYC)."]}